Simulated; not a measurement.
{"series": "Nb on In in InGaZnO₄", "what_changes": "the dopant's concentration, and with it the shape of its ordered array", "about": "These values are gathered from the members' own records, and the series may have further members that aren't given here. A pair of members is compared in the methods that have both. The methods disagree on it if two put it in opposite orders, each by more than any stated margin, and it's otherwise too close to tell if one is within that margin. Signs are counted likewise. A percentage is null where the mean size is within the margin. Agreement between methods doesn't show that they're right.", "quantities": [{"quantity": "free electrons for each dopant, with holes negative", "methods_and_checks": ["Plane-wave PAW calculations in VASP 6.6.1 (our patched build) of ordered supercells with the undoped lattice, on r²SCAN's structures (with rVV10 in a layered host), with no spin–orbit coupling. Our own script unfolds their bands onto the host's."], "members": [{"member": "4% of the In sites (4.9×10²⁰ cm⁻³)", "note": "Another site or form lies close, and the other methods might prefer it. In r²SCAN, TASK and LAK it has a moment.", "TASK": 1.0, "LAK": 1.0}, {"member": "6.25% of the In sites (7.7×10²⁰ cm⁻³)", "note": "Another site or form lies close, and the other methods might prefer it. In r²SCAN, TASK and LAK it has a moment. In r²SCAN its carriers are neither clearly free nor clearly bound. In TASK its free carriers couldn't be counted reliably. In TASK a band edge isn't well defined.", "LAK": 1.0}, {"member": "11.1% of the In sites (1.4×10²¹ cm⁻³)", "note": "Another site or form lies close, and the other methods might prefer it. In HSE06, r²SCAN, TASK and LAK it has a moment. In TASK its own states pin the Fermi level, so its carriers are a rough estimate, which is very sensitive to its bonds and the k-mesh. In r²SCAN it mixes so much with the band that its mass is rough.", "HSE06": 1.0, "TASK": 0.61, "LAK": 1.0}, {"member": "25% of the In sites (3.1×10²¹ cm⁻³)", "note": "Another site or form lies close, and the other methods might prefer it. In HSE06, r²SCAN, TASK and LAK it has a moment. In r²SCAN and TASK its own states pin the Fermi level, so its carriers are a rough estimate, which is very sensitive to its bonds and the k-mesh. In HSE06 and LAK its carriers are neither clearly free nor clearly bound. In HSE06 and LAK a band edge isn't well defined.", "TASK": 0.25}]}, {"quantity": "the change in the gap between the host's band edges, at the undoped lattice, in eV", "methods_and_checks": ["Plane-wave PAW calculations in VASP 6.6.1 (our patched build) of ordered supercells with the undoped lattice, on r²SCAN's structures (with rVV10 in a layered host), with no spin–orbit coupling. Our own script unfolds their bands onto the host's. None of these functionals has the carriers' dynamical screening, which narrows a real doped crystal's gap, and only the hybrid has part of their exchange. The gap's narrowing by carriers missed our check: for Si in β-Ga₂O₃ and Zn in GaAs, HSE06 gave only about 12% of that inferred from measurements, and the meta-GGAs about 5%. For 11 isovalent dopants in tetrahedral hosts and In₂O₃, HSE06's change of gap, with the lattice free, always had the measured sign, and a median error of 0.02 eV, or 18% (15 to 34% in the meta-GGAs). It missed our check on the differences between one host's dopants. The array's shape matters. For 147 dopants in two shapes of cell, scaled to one concentration, r²SCAN's change of gap differed by a median of 0.012 eV (28% of it), and for one in ten by over 0.04 eV, or more than its own size. The edges are the host's own, at 0.33 of the way from Γ to Z and at Γ, and each is the mean of any states that the dopant splits, at one k-point of the cell. Its own states, a split-off one or another valley may lie further into the gap."], "members": [{"member": "4% of the In sites (4.9×10²⁰ cm⁻³)", "note": "Another site or form lies close, and the other methods might prefer it. In r²SCAN, TASK and LAK it has a moment.", "r²SCAN": 0.011, "TASK": 0.028, "LAK": 0.009}, {"member": "6.25% of the In sites (7.7×10²⁰ cm⁻³)", "note": "Another site or form lies close, and the other methods might prefer it. In r²SCAN, TASK and LAK it has a moment. In r²SCAN its carriers are neither clearly free nor clearly bound. In TASK its free carriers couldn't be counted reliably. In TASK a band edge isn't well defined.", "r²SCAN": 0.016, "LAK": 0.012}, {"member": "11.1% of the In sites (1.4×10²¹ cm⁻³)", "note": "Another site or form lies close, and the other methods might prefer it. In HSE06, r²SCAN, TASK and LAK it has a moment. In TASK its own states pin the Fermi level, so its carriers are a rough estimate, which is very sensitive to its bonds and the k-mesh. In r²SCAN it mixes so much with the band that its mass is rough.", "HSE06": -0.057, "r²SCAN": 0.025, "TASK": -0.015, "LAK": 0.019}, {"member": "25% of the In sites (3.1×10²¹ cm⁻³)", "note": "Another site or form lies close, and the other methods might prefer it. In HSE06, r²SCAN, TASK and LAK it has a moment. In r²SCAN and TASK its own states pin the Fermi level, so its carriers are a rough estimate, which is very sensitive to its bonds and the k-mesh. In HSE06 and LAK its carriers are neither clearly free nor clearly bound. In HSE06 and LAK a band edge isn't well defined.", "r²SCAN": 0.157, "TASK": 0.176}], "agreement": {"margin": 0.01, "all methods": {"on_each_member's_sign": {"agree": 2, "disagree": 1, "too_close_to_tell": 1}, "on_each_pair's_order": {"agree": 2, "disagree": 1, "too_close_to_tell": 2}}, "TASK against r²SCAN": {"on_each_member's_sign": {"agree": 2, "disagree": 1}, "on_each_pair's_order": {"agree": 2, "disagree": 1}, "mean_difference": -0.00133, "mean_absolute_difference_as_percent_of_the_mean_size": 39.4, "mean_absolute_difference_in_changes_between_members_as_percent_of_their_mean_size": 40.4}, "LAK against r²SCAN": {"on_each_member's_sign": {"agree": 2, "disagree": 0, "too_close_to_tell": 1}, "on_each_pair's_order": {"agree": 0, "disagree": 0, "too_close_to_tell": 3}, "mean_difference": -0.004, "mean_absolute_difference_as_percent_of_the_mean_size": 23.1, "mean_absolute_difference_in_changes_between_members_as_percent_of_their_mean_size": null}}}, {"quantity": "the change in the gap once the lattice is free, in eV", "methods_and_checks": ["Plane-wave PAW calculations in VASP 6.6.1 (our patched build) of ordered supercells with the undoped lattice, on r²SCAN's structures (with rVV10 in a layered host), with no spin–orbit coupling. Our own script unfolds their bands onto the host's. None of these functionals has the carriers' dynamical screening, which narrows a real doped crystal's gap, and only the hybrid has part of their exchange. The gap's narrowing by carriers missed our check: for Si in β-Ga₂O₃ and Zn in GaAs, HSE06 gave only about 12% of that inferred from measurements, and the meta-GGAs about 5%. For 11 isovalent dopants in tetrahedral hosts and In₂O₃, HSE06's change of gap, with the lattice free, always had the measured sign, and a median error of 0.02 eV, or 18% (15 to 34% in the meta-GGAs). It missed our check on the differences between one host's dopants. The array's shape matters. For 147 dopants in two shapes of cell, scaled to one concentration, r²SCAN's change of gap differed by a median of 0.012 eV (28% of it), and for one in ten by over 0.04 eV, or more than its own size. The edges are the host's own, at 0.33 of the way from Γ to Z and at Γ, and each is the mean of any states that the dopant splits, at one k-point of the cell. Its own states, a split-off one or another valley may lie further into the gap. To that is added the undoped host's change of gap, in r²SCAN, under the strain that would free the doped cell."], "members": [{"member": "4% of the In sites (4.9×10²⁰ cm⁻³)", "note": "Another site or form lies close, and the other methods might prefer it. In r²SCAN, TASK and LAK it has a moment.", "r²SCAN": 0.004, "TASK": 0.021, "LAK": 0.002}, {"member": "6.25% of the In sites (7.7×10²⁰ cm⁻³)", "note": "Another site or form lies close, and the other methods might prefer it. In r²SCAN, TASK and LAK it has a moment. In r²SCAN its carriers are neither clearly free nor clearly bound. In TASK its free carriers couldn't be counted reliably. In TASK a band edge isn't well defined.", "r²SCAN": 0.006, "LAK": 0.002}, {"member": "11.1% of the In sites (1.4×10²¹ cm⁻³)", "note": "Another site or form lies close, and the other methods might prefer it. In HSE06, r²SCAN, TASK and LAK it has a moment. In TASK its own states pin the Fermi level, so its carriers are a rough estimate, which is very sensitive to its bonds and the k-mesh. In r²SCAN it mixes so much with the band that its mass is rough.", "HSE06": -0.074, "r²SCAN": 0.009, "TASK": -0.031, "LAK": 0.003}, {"member": "25% of the In sites (3.1×10²¹ cm⁻³)", "note": "Another site or form lies close, and the other methods might prefer it. In HSE06, r²SCAN, TASK and LAK it has a moment. In r²SCAN and TASK its own states pin the Fermi level, so its carriers are a rough estimate, which is very sensitive to its bonds and the k-mesh. In HSE06 and LAK its carriers are neither clearly free nor clearly bound. In HSE06 and LAK a band edge isn't well defined.", "r²SCAN": 0.147, "TASK": 0.166}], "agreement": {"margin": 0.01, "all methods": {"on_each_member's_sign": {"agree": 1, "disagree": 0, "too_close_to_tell": 3}, "on_each_pair's_order": {"agree": 2, "disagree": 0, "too_close_to_tell": 3}}, "TASK against r²SCAN": {"on_each_member's_sign": {"agree": 1, "disagree": 0, "too_close_to_tell": 2}, "on_each_pair's_order": {"agree": 2, "disagree": 0, "too_close_to_tell": 1}, "mean_difference": -0.00133, "mean_absolute_difference_as_percent_of_the_mean_size": 47.5, "mean_absolute_difference_in_changes_between_members_as_percent_of_their_mean_size": 41.3}, "LAK against r²SCAN": {"on_each_member's_sign": {"agree": 0, "disagree": 0, "too_close_to_tell": 3}, "on_each_pair's_order": {"agree": 0, "disagree": 0, "too_close_to_tell": 3}, "mean_difference": -0.004, "mean_absolute_difference_as_percent_of_the_mean_size": null, "mean_absolute_difference_in_changes_between_members_as_percent_of_their_mean_size": null}}}, {"quantity": "the Fermi level's depth into the conduction band, in eV", "methods_and_checks": ["Plane-wave PAW calculations in VASP 6.6.1 (our patched build) of ordered supercells with the undoped lattice, on r²SCAN's structures (with rVV10 in a layered host), with no spin–orbit coupling. Our own script unfolds their bands onto the host's. The rise of the absorption edge, or of the Fermi level over the valence edge, missed our check: for 10 donors in oxides and GaN, HSE06's was always above the measured one, by a median of 0.24 eV, or 82%, and the meta-GGAs' by 0.23 to 0.29 eV. It had the right order in 39 of the 41 pairs of one lab's samples that differ by over 0.05 eV. Between two shapes of cell, for 120 donors and acceptors in r²SCAN, the dopant's effect on the Fermi level differed by a median of 0.006 eV (2% of its depth), and for one in ten by over 0.04 eV (9%). Its effect on the mass differed by under 4% of the mass for nine in ten."], "members": [{"member": "4% of the In sites (4.9×10²⁰ cm⁻³)", "note": "Another site or form lies close, and the other methods might prefer it. In r²SCAN, TASK and LAK it has a moment.", "r²SCAN": 0.803, "TASK": 0.688, "LAK": 0.772}, {"member": "6.25% of the In sites (7.7×10²⁰ cm⁻³)", "note": "Another site or form lies close, and the other methods might prefer it. In r²SCAN, TASK and LAK it has a moment. In r²SCAN its carriers are neither clearly free nor clearly bound. In TASK its free carriers couldn't be counted reliably. In TASK a band edge isn't well defined.", "LAK": 0.973}, {"member": "11.1% of the In sites (1.4×10²¹ cm⁻³)", "note": "Another site or form lies close, and the other methods might prefer it. In HSE06, r²SCAN, TASK and LAK it has a moment. In TASK its own states pin the Fermi level, so its carriers are a rough estimate, which is very sensitive to its bonds and the k-mesh. In r²SCAN it mixes so much with the band that its mass is rough.", "HSE06": 1.266, "r²SCAN": 1.264, "TASK": 0.974}, {"member": "25% of the In sites (3.1×10²¹ cm⁻³)", "note": "Another site or form lies close, and the other methods might prefer it. In HSE06, r²SCAN, TASK and LAK it has a moment. In r²SCAN and TASK its own states pin the Fermi level, so its carriers are a rough estimate, which is very sensitive to its bonds and the k-mesh. In HSE06 and LAK its carriers are neither clearly free nor clearly bound. In HSE06 and LAK a band edge isn't well defined.", "r²SCAN": 1.3, "TASK": 0.912}], "agreement": {"margin": 0.03, "all methods": {"on_each_member's_sign": {"agree": 3, "disagree": 0}, "on_each_pair's_order": {"agree": 2, "disagree": 1}}, "TASK against r²SCAN": {"on_each_member's_sign": {"agree": 3, "disagree": 0}, "on_each_pair's_order": {"agree": 2, "disagree": 1}, "mean_difference": -0.264, "mean_absolute_difference_as_percent_of_the_mean_size": 23.6, "mean_absolute_difference_in_changes_between_members_as_percent_of_their_mean_size": 54.9}}}, {"quantity": "the electrons' optical mass, in free electron masses", "methods_and_checks": ["Plane-wave PAW calculations in VASP 6.6.1 (our patched build) of ordered supercells with the undoped lattice, on r²SCAN's structures (with rVV10 in a layered host), with no spin–orbit coupling. Our own script unfolds their bands onto the host's. The masses missed our check against measured plasma energies: for 10 pairs of host and dopant, HSE06's median error was 32%, and the meta-GGAs' 19 to 34%. In HSE06, Mo in In₂O₃ got no mass, and counts as a miss. P in Ge was within 1%, Sn in In₂O₃ about 10% too light, C in GaAs 45% too heavy, and Nb in SrTiO₃ 65% too light. Two labs' masses for Al in ZnO themselves differ by a factor of 1.8. Between two shapes of cell, for 120 donors and acceptors in r²SCAN, the dopant's effect on the Fermi level differed by a median of 0.006 eV (2% of its depth), and for one in ten by over 0.04 eV (9%). Its effect on the mass differed by under 4% of the mass for nine in ten."], "members": [{"member": "4% of the In sites (4.9×10²⁰ cm⁻³)", "note": "Another site or form lies close, and the other methods might prefer it. In r²SCAN, TASK and LAK it has a moment.", "r²SCAN": 0.378, "TASK": 0.373, "LAK": 0.367}, {"member": "6.25% of the In sites (7.7×10²⁰ cm⁻³)", "note": "Another site or form lies close, and the other methods might prefer it. In r²SCAN, TASK and LAK it has a moment. In r²SCAN its carriers are neither clearly free nor clearly bound. In TASK its free carriers couldn't be counted reliably. In TASK a band edge isn't well defined.", "LAK": 0.407}, {"member": "11.1% of the In sites (1.4×10²¹ cm⁻³)", "note": "Another site or form lies close, and the other methods might prefer it. In HSE06, r²SCAN, TASK and LAK it has a moment. In TASK its own states pin the Fermi level, so its carriers are a rough estimate, which is very sensitive to its bonds and the k-mesh. In r²SCAN it mixes so much with the band that its mass is rough.", "HSE06": 0.491, "r²SCAN": 0.586, "TASK": 0.439}, {"member": "25% of the In sites (3.1×10²¹ cm⁻³)", "note": "Another site or form lies close, and the other methods might prefer it. In HSE06, r²SCAN, TASK and LAK it has a moment. In r²SCAN and TASK its own states pin the Fermi level, so its carriers are a rough estimate, which is very sensitive to its bonds and the k-mesh. In HSE06 and LAK its carriers are neither clearly free nor clearly bound. In HSE06 and LAK a band edge isn't well defined."}], "agreement": {"margin": 0.04, "all methods": {"on_each_member's_sign": {"agree": 2, "disagree": 0}, "on_each_pair's_order": {"agree": 1, "disagree": 0}}, "TASK against r²SCAN": {"on_each_member's_sign": {"agree": 2, "disagree": 0}, "on_each_pair's_order": {"agree": 1, "disagree": 0}, "mean_difference": -0.076, "mean_absolute_difference_as_percent_of_the_mean_size": 15.8, "mean_absolute_difference_in_changes_between_members_as_percent_of_their_mean_size": 68.3}}}, {"quantity": "the electrons' optical mass over that of the undoped host's rigid bands with as many, less one, in %", "methods_and_checks": ["Plane-wave PAW calculations in VASP 6.6.1 (our patched build) of ordered supercells with the undoped lattice, on r²SCAN's structures (with rVV10 in a layered host), with no spin–orbit coupling. Our own script unfolds their bands onto the host's. Between two shapes of cell, for 120 donors and acceptors in r²SCAN, the dopant's effect on the Fermi level differed by a median of 0.006 eV (2% of its depth), and for one in ten by over 0.04 eV (9%). Its effect on the mass differed by under 4% of the mass for nine in ten."], "members": [{"member": "4% of the In sites (4.9×10²⁰ cm⁻³)", "note": "Another site or form lies close, and the other methods might prefer it. In r²SCAN, TASK and LAK it has a moment.", "r²SCAN": 7.0, "TASK": 1.0, "LAK": 2.0}, {"member": "6.25% of the In sites (7.7×10²⁰ cm⁻³)", "note": "Another site or form lies close, and the other methods might prefer it. In r²SCAN, TASK and LAK it has a moment. In r²SCAN its carriers are neither clearly free nor clearly bound. In TASK its free carriers couldn't be counted reliably. In TASK a band edge isn't well defined.", "LAK": 3.0}, {"member": "11.1% of the In sites (1.4×10²¹ cm⁻³)", "note": "Another site or form lies close, and the other methods might prefer it. In HSE06, r²SCAN, TASK and LAK it has a moment. In TASK its own states pin the Fermi level, so its carriers are a rough estimate, which is very sensitive to its bonds and the k-mesh. In r²SCAN it mixes so much with the band that its mass is rough.", "HSE06": 8.0, "r²SCAN": 26.0, "TASK": 8.0}, {"member": "25% of the In sites (3.1×10²¹ cm⁻³)", "note": "Another site or form lies close, and the other methods might prefer it. In HSE06, r²SCAN, TASK and LAK it has a moment. In r²SCAN and TASK its own states pin the Fermi level, so its carriers are a rough estimate, which is very sensitive to its bonds and the k-mesh. In HSE06 and LAK its carriers are neither clearly free nor clearly bound. In HSE06 and LAK a band edge isn't well defined."}], "agreement": {"margin": 8.0, "all methods": {"on_each_member's_sign": {"agree": 0, "disagree": 0, "too_close_to_tell": 2}, "on_each_pair's_order": {"agree": 0, "disagree": 0, "too_close_to_tell": 1}}, "TASK against r²SCAN": {"on_each_member's_sign": {"agree": 0, "disagree": 0, "too_close_to_tell": 2}, "on_each_pair's_order": {"agree": 0, "disagree": 0, "too_close_to_tell": 1}, "mean_difference": -12.0, "mean_absolute_difference_as_percent_of_the_mean_size": 72.7, "mean_absolute_difference_in_changes_between_members_as_percent_of_their_mean_size": 63.2}}}, {"quantity": "the rise of the vertical absorption edge with electrons, at the undoped lattice, in eV", "methods_and_checks": ["Plane-wave PAW calculations in VASP 6.6.1 (our patched build) of ordered supercells with the undoped lattice, on r²SCAN's structures (with rVV10 in a layered host), with no spin–orbit coupling. Our own script unfolds their bands onto the host's. None of these functionals has the carriers' dynamical screening, which narrows a real doped crystal's gap, and only the hybrid has part of their exchange. The rise of the absorption edge, or of the Fermi level over the valence edge, missed our check: for 10 donors in oxides and GaN, HSE06's was always above the measured one, by a median of 0.24 eV, or 82%, and the meta-GGAs' by 0.23 to 0.29 eV. It had the right order in 39 of the 41 pairs of one lab's samples that differ by over 0.05 eV."], "members": [{"member": "4% of the In sites (4.9×10²⁰ cm⁻³)", "note": "Another site or form lies close, and the other methods might prefer it. In r²SCAN, TASK and LAK it has a moment.", "r²SCAN": 0.816, "TASK": 0.718, "LAK": 0.783}, {"member": "6.25% of the In sites (7.7×10²⁰ cm⁻³)", "note": "Another site or form lies close, and the other methods might prefer it. In r²SCAN, TASK and LAK it has a moment. In r²SCAN its carriers are neither clearly free nor clearly bound. In TASK its free carriers couldn't be counted reliably. In TASK a band edge isn't well defined.", "LAK": 0.987}, {"member": "11.1% of the In sites (1.4×10²¹ cm⁻³)", "note": "Another site or form lies close, and the other methods might prefer it. In HSE06, r²SCAN, TASK and LAK it has a moment. In TASK its own states pin the Fermi level, so its carriers are a rough estimate, which is very sensitive to its bonds and the k-mesh. In r²SCAN it mixes so much with the band that its mass is rough.", "HSE06": 1.216, "r²SCAN": 1.296, "TASK": 0.961}, {"member": "25% of the In sites (3.1×10²¹ cm⁻³)", "note": "Another site or form lies close, and the other methods might prefer it. In HSE06, r²SCAN, TASK and LAK it has a moment. In r²SCAN and TASK its own states pin the Fermi level, so its carriers are a rough estimate, which is very sensitive to its bonds and the k-mesh. In HSE06 and LAK its carriers are neither clearly free nor clearly bound. In HSE06 and LAK a band edge isn't well defined.", "r²SCAN": 1.458, "TASK": 1.09}], "agreement": {"margin": 0.03, "all methods": {"on_each_member's_sign": {"agree": 3, "disagree": 0}, "on_each_pair's_order": {"agree": 3, "disagree": 0}}, "TASK against r²SCAN": {"on_each_member's_sign": {"agree": 3, "disagree": 0}, "on_each_pair's_order": {"agree": 3, "disagree": 0}, "mean_difference": -0.267, "mean_absolute_difference_as_percent_of_the_mean_size": 22.4, "mean_absolute_difference_in_changes_between_members_as_percent_of_their_mean_size": 42.1}}}, {"quantity": "the lattice's mean linear strain over the dopants' density, in Å³", "methods_and_checks": [{"for": ["4% of the In sites (4.9×10²⁰ cm⁻³)", "11.1% of the In sites (1.4×10²¹ cm⁻³)"], "about": "r²SCAN in VASP 6.6.1 (our patched build): the stress of an ordered supercell, relaxed at the undoped lattice, over the host's stiffness. Against measured lattices, for 17 dopants in Si, Ge, diamond, GaAs, GaSb and two oxides, the median error in the strain over the dopants' density was 0.25 Å³, or 9%, with every sign right, which passed our check. In those oxides, Nb's in SrTiO₃ was 1% too large, and Sn's in In₂O₃ 37% too small. It has no layered host."}, {"for": ["6.25% of the In sites (7.7×10²⁰ cm⁻³)", "25% of the In sites (3.1×10²¹ cm⁻³)"], "about": "r²SCAN in VASP 6.6.1 (our patched build): the stress of an ordered supercell, relaxed at the undoped lattice, over the host's stiffness. Against measured lattices, for 17 dopants in Si, Ge, diamond, GaAs, GaSb and two oxides, the median error in the strain over the dopants' density was 0.25 Å³, or 9%, with every sign right, which passed our check. In those oxides, Nb's in SrTiO₃ was 1% too large, and Sn's in In₂O₃ 37% too small. It has no layered host. "}], "members": [{"member": "4% of the In sites (4.9×10²⁰ cm⁻³)", "note": "Another site or form lies close, and the other methods might prefer it. In r²SCAN, TASK and LAK it has a moment.", "r²SCAN": 1.17}, {"member": "6.25% of the In sites (7.7×10²⁰ cm⁻³)", "note": "Another site or form lies close, and the other methods might prefer it. In r²SCAN, TASK and LAK it has a moment. In r²SCAN its carriers are neither clearly free nor clearly bound. In TASK its free carriers couldn't be counted reliably. In TASK a band edge isn't well defined.", "r²SCAN": 1.12}, {"member": "11.1% of the In sites (1.4×10²¹ cm⁻³)", "note": "Another site or form lies close, and the other methods might prefer it. In HSE06, r²SCAN, TASK and LAK it has a moment. In TASK its own states pin the Fermi level, so its carriers are a rough estimate, which is very sensitive to its bonds and the k-mesh. In r²SCAN it mixes so much with the band that its mass is rough.", "r²SCAN": 1.08}, {"member": "25% of the In sites (3.1×10²¹ cm⁻³)", "note": "Another site or form lies close, and the other methods might prefer it. In HSE06, r²SCAN, TASK and LAK it has a moment. In r²SCAN and TASK its own states pin the Fermi level, so its carriers are a rough estimate, which is very sensitive to its bonds and the k-mesh. In HSE06 and LAK its carriers are neither clearly free nor clearly bound. In HSE06 and LAK a band edge isn't well defined.", "r²SCAN": 0.49}]}]}